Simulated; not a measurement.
{"formula": "Cu3N", "space_group": "Pm-3m", "property": "band gap's change with temperature", "method": {"name": "the non-adiabatic theory of Allen, Heine and Cardona, with r²SCAN's electrons and harmonic phonons from displaced atoms in a supercell, and a learned potential's thermal expansion", "program": "VASP 6.6.1, with our DFT code for the Born charges, the electronic permittivity and the expansion's effect on the gap; UPET 0.3.1 for the learned potentials; phonopy 4.13.0 to test the phonons; and our own scripts for the force constants, the longest polar waves, Fröhlich's estimate and the expansion", "known_error": "In our tests on tetrahedral group IV, III–V and II–VI semiconductors, 12 slopes near 300 K were typically 12% off measurement, mostly too gentle, and 15 zero-point shifts 40% off (most against the values in Miglio et al., arXiv:2011.12765), mostly too large in size, but other crystals may err far more: in LiH the method missed nearly all of the gap's measured fall from 0 to 300 K."}, "notes": ["Each shift, and each change of the cell, is from the static crystal, whose atoms are at rest. A band edge's shift is positive upward in energy. The edges' wave vectors are the ground state's, and a real or warm crystal may order its valleys otherwise. Excitons, spin–orbit coupling and the phonons' anharmonicity are left out.", "The thermal expansion is by the quasi-harmonic approximation to first order, in the learned potential PET-OMAD, on a structure that the potential relaxed and DFT didn't. Its strains are put on the cell that is given, and DFT gives their effect on the gap.", "Such potentials' expansions are typically 10 to 20% off measurement, and sometimes far more.", "The phonons were calculated in one supercell, of 64 atoms and with one wave vector for its electrons, and interpolated to a mesh of 24×24×24, with a correction for longer polar waves.", "The real gap of some compounds of Cu widens with warming. If this is such a crystal, even the slope's sign may be wrong. After our tests, and with our DFT code, this method gave PbTe +0.03 meV/K in all and −0.08 at a fixed lattice, against a measured +0.3 to +0.5 (quoted in arXiv:1809.02643).", "Fröhlich's binding, αħω, is what the field of the polar phonons alone would give a carrier at its band edge, and is only for comparison. Its mass is the square of the mean of √m over directions and over the edge's bands, a polar phonon's energy from the edge.", "The gap at 300 K is the ground state's gap plus the shift, so it has that gap's error."], "caution": "Some of these results are doubtful; see the notes after them.", "structure": {"cell": {"a": 3.788}, "sites": [["Cu", "3c", 0, 0.5, 0.5], ["N", "1b", 0.5, 0.5, 0.5]], "relaxed_in": "r²SCAN", "starting_structure": "a measured one from the Crystallography Open Database"}, "values": {"slope_at_300_K_meV_per_K": 0.11, "zero_point_shift_meV": 27, "shift_at_300_K_meV": 47, "change_from_0_to_300_K_meV": 20, "band_gap_at_300_K_in_r²SCAN_eV": 0.28, "by_vibrations_at_a_fixed_lattice": {"slope_at_300_K_meV_per_K": 0.08, "zero_point_shift_meV": 4, "shift_at_300_K_meV": 24}, "by_thermal_expansion": {"slope_at_300_K_meV_per_K": 0.02, "zero_point_shift_meV": 23, "shift_at_300_K_meV": 23}, "valence_edge_at_a_fixed_lattice": {"at": "R", "slope_at_300_K_meV_per_K": -0.19, "zero_point_shift_meV": -11, "shift_at_300_K_meV": -57}, "conduction_edge_at_a_fixed_lattice": {"at": "M", "slope_at_300_K_meV_per_K": -0.11, "zero_point_shift_meV": -8, "shift_at_300_K_meV": -33}, "frohlich_coupling": {"hole": 0.02, "electron": 0.014}, "frohlich_binding_meV": {"hole": 2, "electron": 1}, "frohlich_mass_m_e": {"hole": 0.54, "electron": 0.27}, "mean_electronic_permittivity": 12.5, "mean_static_permittivity": 12.9, "mean_polar_phonon_meV": 84, "mean_phonon_meV": 33, "rms_displacement_along_one_axis_pm": {"N": {"0 K": 5.1, "300 K": 8.1}, "Cu": {"0 K": 4.8, "300 K": 10.7}}, "volume_change_in_a_learned_potential_percent": {"0 K": 0.67, "300 K": 0.66}}, "measured": ["Measured: band gap 1.75 eV."], "ground_state": {"method": "r²SCAN", "program": "our DFT code", "energy_above_hull_meV_per_atom": 242, "band_gap_eV": 0.23, "magnetic_order": "none"}, "notes_on_the_results": {"notes": ["A second learned potential, PET-MAD, gives its own expansion, likewise of a structure that it relaxed, which moves the gap by +23 meV at 0 K and +22 meV at 300 K, with a slope of +0.019 meV/K.", "Halving that mesh moves the shifts at 0 and 300 K by 1 and 1 meV, and the slope by 0.00 meV/K.", "The gap is narrower than any on which the supercell's one wave vector has been tested, so that may screen the vibrations wrongly.", "In VASP's runs for the vibrations, the gap between the wave vectors of the ground state's edges is 0.25 eV before any shift.", "The remaining notes are on the crystal's structure and ground state.", "Learned potentials relaxed some other structures of this formula and put them higher, and DFT didn't calculate them, so one may still be lower.", "In r²SCAN, a gap as narrow as this crystal's is often half the real one, or less."]}, "run_times": {"this_property": ["Our DFT code, r²SCAN single point, 8 runs (4 atoms): from 3 s (500 k-points) to 4 s (686 k-points) on 4 vCPUs (AMD EPYC), summing to 27 s.", "Our DFT code, r²SCAN DFPT permittivity and Born charges with their ground state (4 atoms, 500 k-points, 5,324-point k-mesh for the density and further k-points of its own for the field's response): 42 s on 4 vCPUs (AMD EPYC).", "The learned potential PET-OMAD, relaxation, and quasi-harmonic phonons in supercells (4-atom unit cell): 22 s on 4 vCPUs (Intel Xeon).", "Our DFT code, r²SCAN single point with band energies, 7 runs (4 atoms, 500 k-points, bands at 87 k-points): 4 to 6 s each on 4 vCPUs (AMD EPYC), summing to 35 s.", "The learned potential PET-MAD, relaxation, and quasi-harmonic phonons in supercells (4-atom unit cell): 27 s on 4 vCPUs (Intel Xeon)."]}}